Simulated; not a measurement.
{"formula": "ZnSiAsP", "space_group": "Cc", "property": "surface energy and band edges", "of": {"face": "(0 1 0)", "termination": "ZnAs, with SiP at 0.11 Å beneath it as cut"}, "method": {"name": "r²SCAN on a slab, with HSE06 for the band edges that are marked so", "program": "dft", "known_error": "In our tests on ten faces, ionisation energies were on average 0.4 eV off in HSE06 and 0.8 in r²SCAN, and up to 1.1 and 1.7 too low (MgO), and seven faces' affinities 0.3 and 0.4 eV off on average, and up to 0.9 and 1.2; the surface energy is untested."}, "notes": ["The band edges are the crystal's own, and leave out the face's states in the gap.", "The cut breaks 4.8 Si–As (2.35 Å) and 4.8 Zn–P (2.36 Å) bonds per nm², for the two new faces together.", "The slab is bare and stoichiometric. A learned potential (PET-OMat) chose its cut and starting positions, from which r²SCAN relaxed it, with its middle held. A reconstruction may have been missed.", "The remaining notes are on the crystal's structure and ground state.", "The gap in r²SCAN is typically 20 to 30% too narrow, by our tests."], "structure": {"cell": {"a": 7.771, "b": 7.766, "c": 6.576, "beta": 125.75}, "sites": [["Zn", "4a", 0, 0.1338, 0], ["Si", "4a", 0.0137, 0.3803, 0.4998], ["As", "4a", 0.1403, 0.1307, 0.7499], ["P", "4a", 0.1256, 0.3842, 0.2502]], "relaxed_in": "r²SCAN", "starting_structure": "a calculated one from the Open Quantum Materials Database", "slab": {"atoms": 40, "thickness_A": 19.4, "surface_cell": {"a": 6.58, "b": 6.63, "gamma": 107.9}}}, "values": {"surface_energy_J_per_m2": 0.88, "ionisation_energy_eV": 5.38, "electron_affinity_eV": 3.95, "ionisation_energy_hse06_eV": 5.61, "electron_affinity_hse06_eV": 3.81, "gap_at_face_eV": 0.77, "empty_surface_states_below_conduction_bottom_eV": 0.65, "tensile_surface_stress_averaged_over_directions_N_per_m": 0.8, "outer_atoms_move_out_from_slab_middle_A": {"As": 0.37, "Zn": -0.44}}, "ground_state": {"method": "r²SCAN", "program": "dft", "energy_above_hull_meV_per_atom": 4, "magnetic_order": "none"}, "notes_on_the_results": {"notes": ["Another cut of this face gives 0.86 J/m²."]}, "run_times": {"this_property": ["The learned potential PET-OMat, first guess at the structure, which DFT may not use (8 atoms): 9 s on 4 vCPUs (AMD EPYC).", "The learned potential PET-OMat, screening and relaxations of candidate slabs, 3 runs (at most 128 atoms): from 41 s (1 face) to 2.8 min (14 faces) on 16 vCPUs (Intel Xeon), summing to 4.4 min.", "r²SCAN relaxation in a fixed cell, 8 runs (cell with vacuum): from 17 s (24 atoms, 9 k-points, 5 steps) to 59 s (64 atoms, 15 k-points, 6 steps) on 16 vCPUs, summing to 4.1 min.", "r²SCAN single point, 9 runs: from 9 s (8 atoms, 80 k-points) to 52 s (24 atoms, 16 k-points, cell with vacuum) on 4 vCPUs, summing to 3.6 min.", "r²SCAN single point, 15 runs: from 11 s (24 atoms, 16 k-points, cell with vacuum) to 2.2 min (32 atoms, 100 k-points, cell with vacuum) on 16 vCPUs, summing to 11 min.", "r²SCAN single point with band energies, 4 runs (cell with vacuum): from 54 s (40 atoms, 16 k-points, bands at 20 k-points) to 89 s (64 atoms, 18 k-points, bands at 22 k-points) on 16 vCPUs, summing to 4.8 min.", "r²SCAN single point with band energies, 2 runs (8 atoms, bands at 1 k-point): 7 s (48 k-points) and 10 s (100 k-points) on 4 vCPUs (AMD EPYC).", "HSE06 single point with band energies (8 atoms, 100 k-points, bands at 3 k-points): 32 s on 16 vCPUs (AMD EPYC).", "HSE06 single point, 4 runs (cell with vacuum): from 14 s (24 atoms, 4 k-points) to 2.6 min (48 atoms, 6 k-points) on 16 vCPUs, summing to 4.0 min.", "Together these used 7.9 vCPU-hours.", "These runs were for 5 cuts of its faces together."]}}